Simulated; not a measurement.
{"formula": "Y2RuGa3", "space_group": "P6_3/mmc", "property": "Mössbauer parameters", "of": {"nucleus": "99Ru"}, "method": {"name": "r²SCAN", "program": "dft", "known_error": "In our tests its isomer shifts missed 11 measured ones by 0.06 mm/s on average, of a range of 1.9."}, "notes": ["The parameters are for atoms at rest. Velocities are for the γ ray of 89.4 keV. The coupling is eQVzz, for the excited level's tabulated quadrupole moment Q of +231 mb (Stone, IAEA, INDC(NDS)-0833, 2021).", "The isomer shift is against Ru metal, from the density at the nucleus by a straight line that is fitted to the measured shifts of 11 sites. Four of those are complex ions, which we calculated in salts of our own choice. We haven't compared this nucleus's calculated couplings with measured ones."], "values": {"sites": {"Ru": {"isomer_shift_mm_per_s": -0.36, "quadrupole_coupling_mm_per_s": 0.22, "Vzz_1e21_V_per_m2": 2.82, "asymmetry": 0, "Vzz_axis": "along c"}}}, "structure": {"cell": {"a": 5.446, "c": 8.665}, "sites": [["Y", "4f", "1/3", "2/3", 0.0524], ["Ru", "2a", 0, 0, 0], ["Ga", "6h", 0.8361, 0.6722, 0.25]], "relaxed_in": "r²SCAN", "starting_structure": "a calculated one from the Alexandria database"}, "ground_state": {"method": "r²SCAN", "program": "dft", "energy_above_hull_meV_per_atom": 0, "magnetic_order": "none"}, "notes_on_the_results": {"notes": ["By Löwdin's projections, Ru's d orbitals hold 7.43 electrons, and dxy + dx²−y² − (dxz + dyz)/2 − dz² is +0.16, with z along the axis of Vzz. These counts move charge from anions to cations, so they compare only between sites with like neighbours, and to about 0.03 electron. A positive imbalance makes Vzz more positive, but uneven p orbitals, which aren't counted, often outweigh it."]}, "run_times": {"this_property": ["r²SCAN single point with electric field gradients (12 atoms, 1,152 k-points): 10 s on 16 vCPUs (AMD EPYC).", "r²SCAN single point with electric field gradients (12 atoms, 486 k-points): 16 s on 4 vCPUs (AMD EPYC).", "r²SCAN single point (12 atoms, 486 k-points): 22 s on 4 vCPUs (AMD EPYC).", "Together these used 5.2 vCPU-minutes."]}}